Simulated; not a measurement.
{"material": "amorphous Al₂O₃", "defect": "interstitial Zn", "method": "These results are calculated by density functional theory, in the hybrid HSE06 unless a key names another functional. The film is modelled by 6 periodic cells, with no surface, which were chosen from 8 for a low energy and a wide gap. First the learned potential PET-MAD-S 1.6 quenched them from the melt at about 60 K/ps, with springs to keep hot anions from pairing. r²SCAN then aged each by keeping whichever of over 100 local disturbances lowered it, and r²SCAN+rVV10 relaxed it to zero stress. Plain r²SCAN then relaxed its atoms once more. Each site is a random hollow of a cell. The film only relaxes about the defect, and isn't melted or annealed with it, so an impurity that was there during growth may be bonded otherwise. The search can move the defect by a bond or more, and to another place at each charge. Our plane-wave PAW DFT code relaxed each charge at fixed volume and spin, first in r²SCAN (500 eV) from distorted starts and from the neighbouring charges' structures, and then in HSE06 (450 eV) from the best of those, at the k-point (¼, ¼, ¼), with Γ too for the band edges. Spin–orbit coupling and zero-point motion are left out. Charged cells have Kumagai and Oba's correction, and vertical levels that of Gake et al., both in our own code, with the film's dielectric constants from perturbation theory in r²SCAN, at Γ in one to three of its cells.", "known_error": "In our tests, mostly on vacancies, H and main-group guests in oxides and nitrides, a site's thermodynamic level in HSE06 moved by 0.05 eV in VASP at the same structures (root mean square), by 0.2 in a cell four times as large, and by 0.2 with 60% more starts, which moved a mean of six sites by 0.1. Most hardly moved, and a few by 1 eV or more. Those starts moved HSE06's vertical levels by 0.4 eV, and formation energies in both HSE06 and r²SCAN by 0.2, apart from two sites in Si₃N₄. Where we compared them, HSE06's gaps of such cells lay from about 1.5 eV under measured ones (SiO₂ and AlN) to about 1 over (Nb₂O₅), so whether a level near an edge is in a real film's gap isn't settled.", "check_against_measurements": "In HSE06, eleven vertical levels in amorphous oxides were 0.9 eV from measured absorption, photoemission and detrapping energies (root mean square), which misses our bar of 0.6, though an absorption also has the attraction that these leave out. The error in a change was 1.2 eV, against 2.1 for predicting none. HSE06's thermodynamic levels in two silicate glasses failed against redox potentials in melts: under 80% of pairs were in order, and changes were worse than predicting none. A melt compensates each charge and these cells don't, and the errors follow the defect's charge, by about 1 eV for each unit.", "definitions": "A level is the Fermi level at which two relaxed charges are equal in energy, whatever barrier lies between them. A vertical level keeps the atoms of its first charge, and has no attraction between electron and hole. Each method's edges are its own highest filled and lowest empty levels of the same cell with nothing added. They can be tail states, and they and the film's own traps can lie on the miscoordinated atoms that a fast quench leaves. U is the level at which a charge gains an electron less that at which it loses one. It is given only at sites where every carrier is on or beside the defect, and the spin on the Zn changes in both steps with no bond between anions made or broken, so its mean needn't be the difference of the mean levels. A carrier counts as spread if under about half of it lies in a sphere of 15 atoms' volume. So small a cell can't hold a shallow, hydrogen-like state. A state with no unpaired electron is spin-restricted. Each method has its own state of each charge, which is the lowest that it found, except that one with a spread carrier has to be 0.7 eV lower to count, and one with a carrier trapped elsewhere 0.5 eV. Charges that weren't tried can be lower, as the film itself can trap further carriers. A bond is any contact within 0.45 Å of the covalent radii's sum that no third atom bridges at over 80°. Formation energies have the Fermi level at the method's own valence edge, and exchange atoms with hcp Zn. They leave out what the glass itself gained, where undoing the defect shows a gain. If the Zn held all the change, its formal valence would be the charge. An atom's spin or share is that in its Voronoi cell.", "charges_tried": ["+2", "+1", "0"], "site": "4 of 6", "place_angstrom": [5.71, 1.1, 5.7], "the_host_cells_atoms_by_number_of_bonds_in_r2scan": {"Al": {"4": 21, "5": 19, "6": 4}, "O": {"2": 3, "3": 55, "4": 8}}, "structure_before_relaxing_made_from_the_r2scan_host": {"lattice_angstrom": [[10.424, -0.027, -0.093], [-0.027, 10.313, 0.183], [-0.093, 0.183, 10.787]], "positions_angstrom": {"Al1": [9.85, 7.89, 7.23], "Al2": [8.38, 10.27, 3.46], "Al3": [8.18, 6.14, 5.24], "Al4": [0.93, 5.05, 7.98], "Al5": [5.69, 5.9, 3.45], "Al6": [1.79, 2.8, 6.66], "Al7": [2.08, 7.62, 9.2], "Al8": [0.08, 8.21, 1.06], "Al9": [9.79, 3.28, 1.02], "Al10": [8.71, 2.98, 4.95], "Al11": [10.12, 2.55, 9.22], "Al12": [8.47, 6.77, 2.45], "Al13": [10.08, 0.54, 0.66], "Al14": [3.24, 4.98, 10.33], "Al15": [7.33, 9.26, 1.21], "Al16": [2.07, 2.69, 1.3], "Al17": [3.7, 8.1, 3.71], "Al18": [0.57, 10.31, 8.27], "Al19": [4.55, 8.71, 7.82], "Al20": [1.11, 3.77, 4.0], "Al21": [7.0, 4.53, 1.14], "Al22": [7.27, 2.22, 7.83], "Al23": [0.56, 6.94, 4.16], "Al24": [3.09, 0.66, 7.78], "Al25": [1.94, 8.87, 6.0], "Al26": [5.42, 0.74, 9.89], "Al27": [2.8, 9.81, 0.2], "Al28": [8.32, 0.25, 6.35], "Al29": [4.83, 7.76, 10.85], "Al30": [5.78, 5.76, 9.36], "Al31": [1.36, 9.85, 2.83], "Al32": [8.49, 5.01, 8.98], "Al33": [4.83, 2.98, 2.82], "Al34": [5.96, 4.3, 5.68], "Al35": [7.58, 2.14, 2.01], "Al36": [8.29, 9.9, 9.42], "Al37": [4.92, 10.07, 2.38], "Al38": [0.58, 5.84, 0.12], "Al39": [6.44, 8.54, 5.09], "Al40": [7.16, 7.53, 7.83], "Al41": [3.32, 6.19, 6.44], "Al42": [2.79, 5.4, 2.52], "Al43": [4.75, 3.17, 8.2], "Al44": [2.83, 1.24, 3.98], "O45": [5.56, 4.17, 3.92], "O46": [1.97, 10.01, 4.57], "O47": [4.52, 1.31, 3.33], "O48": [7.72, 4.46, 5.35], "O49": [6.88, 5.97, 2.14], "O50": [10.33, 3.52, 5.09], "O51": [4.58, 10.24, 8.76], "O52": [5.96, 8.41, 6.79], "O53": [3.22, 9.2, 2.4], "O54": [8.24, 1.85, 3.64], "O55": [3.39, 2.39, 7.51], "O56": [9.81, 0.73, 9.14], "O57": [4.82, 5.53, 5.99], "O58": [9.09, 9.28, 0.43], "O59": [5.7, 8.5, 1.32], "O60": [8.51, 8.28, 8.72], "O61": [3.24, 8.37, 10.4], "O62": [0.69, 3.5, 2.28], "O63": [7.19, 5.14, 10.3], "O64": [3.4, 7.29, 7.88], "O65": [0.7, 7.7, 10.39], "O66": [2.95, 3.34, 10.73], "O67": [8.33, 1.98, 6.3], "O68": [3.35, 9.64, 6.79], "O69": [8.52, 3.22, 8.68], "O70": [0.81, 8.07, 2.81], "O71": [9.85, 5.92, 7.98], "O72": [3.28, 3.71, 2.51], "O73": [7.43, 0.41, 7.87], "O74": [9.67, 6.57, 1.18], "O75": [8.33, 7.39, 6.39], "O76": [7.07, 5.76, 8.03], "O77": [0.75, 3.31, 8.11], "O78": [4.43, 4.73, 8.86], "O79": [4.77, 5.8, 0.14], "O80": [2.07, 4.93, 6.65], "O81": [6.86, 10.19, 10.44], "O82": [9.73, 9.74, 6.96], "O83": [2.08, 0.24, 9.22], "O84": [9.32, 6.28, 3.92], "O85": [8.41, 3.87, 1.92], "O86": [2.13, 5.55, 0.95], "O87": [8.74, 1.76, 0.73], "O88": [8.11, 8.49, 2.66], "O89": [1.13, 9.77, 0.95], "O90": [5.97, 3.09, 6.9], "O91": [7.7, 9.79, 5.05], "O92": [1.84, 5.76, 9.33], "O93": [1.09, 8.53, 7.98], "O94": [2.3, 2.68, 4.87], "O95": [6.9, 0.36, 2.12], "O96": [0.58, 2.12, 0.19], "O97": [2.08, 1.26, 2.37], "O98": [9.89, 4.59, 10.34], "O99": [0.5, 7.74, 5.73], "O100": [5.18, 9.02, 3.98], "O101": [2.96, 7.53, 5.2], "O102": [1.43, 1.04, 6.93], "O103": [5.89, 2.27, 9.2], "O104": [5.72, 7.63, 9.23], "O105": [1.58, 5.5, 3.81], "O106": [10.02, 0.15, 2.51], "O107": [4.37, 0.39, 0.47], "O108": [6.69, 6.85, 4.54], "O109": [6.06, 3.04, 1.57], "O110": [4.11, 6.49, 2.99], "Zn111": [5.71, 1.1, 5.7]}}, "gap_in_hse06_ev": 5.44, "gap_in_r2scan_ev": 4.34, "levels": [{"charges": "+2/+1", "above_valence_edge_in_hse06_ev": 2.97, "below_conduction_edge_in_hse06_ev": 2.47, "above_valence_edge_in_r2scan_ev": 1.96}, {"charges": "+1/0", "above_valence_edge_in_hse06_ev": 2.83, "below_conduction_edge_in_hse06_ev": 2.61, "above_valence_edge_in_r2scan_ev": 2.02}, {"charges": "+2/0", "above_valence_edge_in_hse06_ev": 2.9, "below_conduction_edge_in_hse06_ev": 2.54, "above_valence_edge_in_r2scan_ev": 1.99}], "vertical_levels": [{"from_charge": "+2", "to_charge": "+1", "above_valence_edge_in_hse06_ev": 4.62, "below_conduction_edge_in_hse06_ev": 0.82}, {"from_charge": "+1", "to_charge": "+2", "above_valence_edge_in_hse06_ev": 1.15, "below_conduction_edge_in_hse06_ev": 4.28}, {"from_charge": "+1", "to_charge": "0", "above_valence_edge_in_hse06_ev": 4.54, "below_conduction_edge_in_hse06_ev": 0.89}, {"from_charge": "0", "to_charge": "+1", "above_valence_edge_in_hse06_ev": 1.31, "below_conduction_edge_in_hse06_ev": 4.13}], "u_by_charge_in_hse06_ev": {"+1": -0.14}, "states_in_hse06": [{"charge": "+2", "unpaired_electrons": 0, "lowest_of_the_charges_tried_at_fermi_levels": "below 2.90 eV", "formation_energy_in_r2scan_ev": -1.9, "correction_included_in_hse06_ev": 1.21, "bonds_of_the_added_Zn": "O at 1.92, O at 1.92, O at 1.95 Å", "other_minima": [{"uncorrected_energy_over_this_in_hse06_ev": 0.24, "unpaired_electrons": 0}], "unpaired_electrons_tried_in_either_method": [0], "starts": {"HSE06": 2, "r²SCAN": 7}, "largest_force_ev_per_angstrom": 0.013, "relaxed_positions_of_atoms_that_moved_over_0.15_angstrom": {"Al20": [0.94, 3.9, 3.99], "Al33": [4.78, 2.98, 2.99], "Al37": [5.0, 9.82, 2.18], "Al39": [6.71, 8.35, 5.19], "Al44": [2.57, 1.4, 4.03], "O47": [4.39, 1.47, 3.89], "O50": [10.1, 3.78, 4.98], "O53": [3.33, 9.18, 2.55], "O68": [3.49, 9.71, 6.7], "O94": [2.05, 2.79, 4.91], "O100": [5.28, 8.95, 4.15], "O109": [5.99, 3.0, 1.69], "Zn111": [4.7, 0.06, 5.15]}}, {"charge": "+1", "unpaired_electrons": 1, "carriers": "on or beside the defect", "formation_energy_in_r2scan_ev": 0.06, "correction_included_in_hse06_ev": 0.41, "bonds_of_the_added_Zn": "O at 2.15, O at 2.19, O at 2.22 Å", "atoms_with_most_spin": [{"atom": "Zn111", "spin": 0.59}], "unpaired_electrons_tried_in_either_method": [1], "starts": {"HSE06": 1, "r²SCAN": 12}, "largest_force_ev_per_angstrom": 0.034, "relaxed_positions_of_atoms_that_moved_over_0.15_angstrom": {"Al39": [6.63, 8.4, 5.16], "Al44": [2.69, 1.31, 3.96], "O100": [5.24, 9.03, 4.15], "Zn111": [5.02, 0.37, 5.32]}}, {"charge": "0", "unpaired_electrons": 0, "carriers": "on or beside the defect", "lowest_of_the_charges_tried_at_fermi_levels": "above 2.90 eV", "formation_energy_in_r2scan_ev": 2.08, "bonds_of_the_added_Zn": "none", "unpaired_electrons_tried_in_either_method": [0, 2], "starts": {"HSE06": 1, "r²SCAN": 24}, "largest_force_ev_per_angstrom": 0.022, "relaxed_positions_of_atoms_that_moved_over_0.15_angstrom": {"O47": [4.49, 1.31, 3.17], "O90": [6.01, 3.22, 7.01], "Zn111": [5.27, 1.01, 5.57]}}]}